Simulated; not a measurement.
{"formula": "CeEuAu2", "space_group": "P2_1/m", "property": "Mössbauer parameters", "of": {"nucleus": "151Eu"}, "method": {"name": "r²SCAN", "program": "dft", "known_error": "In our tests its isomer shifts missed 26 measured ones by 1.3 mm/s on average, of a range of 14."}, "notes": ["The parameters are for atoms at rest. Velocities are for the γ ray of 21.54 keV. The coupling is eQVzz, for the ground level's tabulated quadrupole moment Q of +903 mb (Stone, IAEA, INDC(NDS)-0833, 2021).", "The isomer shift is against EuF₃, from the density at the nucleus by a straight line that is fitted to the measured shifts of 26 sites. It spreads the shifts of Eu(II) about half as widely again as they are measured. For Eu(III) it has held only in oxides and a fluoride. Beside Cl and Br, r²SCAN left that ion partly divalent, and its shift 4 mm/s too low. We haven't compared this nucleus's calculated couplings with measured ones.", "Spin–orbit coupling is left out, which can move the gradients at and beside Ce, Eu and Au. In our tests it moved some heavy elements' by next to nothing, and Bi's in Bi₂Se₃ by over half.", "The gradients are those of the magnetic state, whose order, uneven filling of the orbitals or slight distortion can give a site a gradient or an asymmetry that the structure's symmetry forbids.", "In a metal, Eu that is really trivalent or of intermediate valence can come out too nearly divalent, with a shift that is several mm/s too low.", "Where the asymmetry is near 1, the signs and Vzz's axis say little.", "The remaining notes are on the crystal's structure and ground state.", "r²SCAN leaves the 4f electron of trivalent Ce at the Fermi level, which can make an insulator a metal. A partly filled 4f shell has several states in r²SCAN, and a calculation can end in one that is up to 0.1 eV per atom above the lowest. r²SCAN puts Eu's filled 4f levels too high, which narrows the gap of a compound of divalent Eu or closes it, and its volume can be 5% too small.", "r²SCAN can give a metal moments that are too large, or that the real one lacks, and can choose the wrong order."], "caution": "The crystal's structure or ground state is in some doubt; see the notes after the results.", "values": {"sites": {"Eu": {"isomer_shift_mm_per_s": -6.4, "quadrupole_coupling_mm_per_s": 9.73, "Vzz_1e21_V_per_m2": 7.74, "asymmetry": 0.82, "Vzz_axis": "at 21° to its shortest bond (to Au)"}}}, "structure": {"cell": {"a": 5.897, "b": 4.8, "c": 7.592, "beta": 91.86}, "sites": [["Ce", "2e", 0.1451, 0.25, 0.3153], ["Eu", "2e", 0.3549, 0.25, 0.8136], ["Au", "2e", 0.656, 0.25, 0.4649], ["Au", "2e", 0.8561, 0.25, 0.9565]], "relaxed_in": "r²SCAN", "starting_structure": "a calculated one from the Open Quantum Materials Database"}, "ground_state": {"method": "r²SCAN", "program": "dft", "energy_above_hull_meV_per_atom": 8, "magnetic_order": "ferromagnetic"}, "notes_on_the_results": {"notes": ["No hyperfine field is given, since in our tests at Eu and Gd its contact part was 3 to 8 times the whole measured field.", "The remaining notes are on the crystal's structure and ground state.", "A further run with spin–orbit coupling ended with markedly other moments than the ground state's, which may or may not be the coupling's doing."]}, "run_times": {"this_property": ["r²SCAN single point with electric field gradients, 2 runs (8 atoms, spin-polarised): 7.9 min (864 k-points) and 19 min (1,848 k-points) on 16 vCPUs (Intel Xeon)."]}}